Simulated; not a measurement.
{"formula": "Ge3N4", "space_group": "P6_3/m", "property": "self-trapping of a carrier as a small polaron", "of": {"carrier": "electron"}, "method": {"name": "r²SCAN supercell at one k-point, searched from several distortions in PBEsol, with the carrier's self-interaction avoided by taking its energy from an orbital of the distorted, neutral cell and its forces from a run with a twentieth of it, and corrected for the cell's size", "program": "VASP 6.6.1, with our DFT code for the permittivities, and pydefect 0.10.1 for the correction", "known_error": "In 34 cases in oxides and halides, of which only three were free holes, it agreed with measurement on whether a carrier traps itself."}, "notes": ["A starting distortion around a single atom was calculated for Ge, and for no other element.", "The remaining notes are on the crystal's structure and ground state.", "The gap in r²SCAN is typically 20 to 30% too narrow, by our tests."], "structure": {"cell": {"a": 8.044, "c": 3.08}, "sites": [["Ge", "6h", 0.1714, 0.4063, 0.25], ["N", "2c", "1/3", "2/3", 0.25], ["N", "6h", 0.3306, 0.3028, 0.25]], "relaxed_in": "r²SCAN", "starting_structure": "a calculated one from the Materials Project"}, "values": {"trapping_energy_eV": 0.0}, "ground_state": {"method": "r²SCAN", "program": "our DFT code", "energy_above_hull_meV_per_atom": 0, "magnetic_order": "none"}, "notes_on_the_results": {"notes": ["The supercell has 84 atoms, and its images lie 10.1 Å apart. In that cell, at one mean-value k-point, away from Γ, VASP relaxed two starting distortions with PBEsol, in which none bound the electron, and then the likeliest of them with r²SCAN. In r²SCAN, at that k-point, the undistorted cell's lowest empty orbital is 60% on N and 40% on Ge, counting only what lies within spheres about the atoms, which would miss much of it if it is s-like.", "No self-trapped electron was found. Held on and around one Ge (one with 4 N neighbours), it costs 1.17 eV more than a free electron at the conduction-band bottom, and is on the verge of spreading out. So the trapping energy is given as 0. A large polaron, wider than the cell, isn't ruled out."]}, "run_times": {"this_property": ["Our DFT code, r²SCAN single point (14 atoms, 72 k-points): 7 s on 4 vCPUs (AMD EPYC).", "Our DFT code, r²SCAN DFPT Γ-point phonons, permittivity and Born charges with their ground state (14 atoms, 144 k-points, further k-points of its own for the field's response): 40 s on 16 vCPUs (AMD EPYC).", "pydefect, finite-size charge corrections: 5 s on 4 vCPUs (AMD EPYC)."]}}